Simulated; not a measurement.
{"formula": "Zr(NH3)F4", "space_group": "P-1", "property": "effective masses", "method": {"name": "r²SCAN+rVV10 without spin–orbit coupling or phonons, as the bare bands' conductivity masses, averaged over each edge's carriers at 300 K", "program": "The DFT code and BoltzTraP2 26.3.1"}, "notes": ["A carrier's mass is the harmonic mean over directions.", "The distance to the next band is the least at one k-point, among the states within 0.1 eV of the edge.", "Values are capped at 50 mₑ. A heavier mass is only rough, and the interpolation's noise can make it far too light.", "Coordinates of k are in the reciprocal axes of the conventional cell.", "The remaining notes are on the crystal's structure and ground state.", "The gap in r²SCAN+rVV10 is typically 20 to 30% too narrow, by our tests."], "caution": "Some of these results are doubtful; see the notes after them.", "values": {"electron_mass_mₑ": 6.3, "electron_masses_by_direction_mₑ": {"at 6° from [110]": 3.4, "at 11° from [1−10]": 5.8, "normal to the ab plane": "over 50"}, "electron_mass_within_layers_mₑ": 4.3, "electron_density_of_states_mass_mₑ": 7.5, "effective_density_of_conduction_states_at_300_K_per_cm3": 5.1e+20, "conduction_bottom_at": "zone-boundary point k = (0.5, 0, 0)", "distance_to_the_next_conduction_band_eV": 0.14, "hole_mass_mₑ": 2.3, "hole_masses_by_direction_mₑ": {"at 14° from the normal to the bc plane": 1.1, "at 19° from [1−1−1]": 4.4, "at 17° from b": 6.0}, "hole_mass_within_layers_mₑ": 2.4, "hole_density_of_states_mass_mₑ": 2.8, "effective_density_of_valence_states_at_300_K_per_cm3": 1.2e+20, "valence_top_at": "Γ", "distance_to_the_next_valence_band_eV": 0.13}, "structure": {"cell": {"a": 5.957, "b": 7.935, "c": 8.532, "alpha": 106.66, "beta": 104.86, "gamma": 106.31}, "sites": [["Zr", "2i", 0.2171, 0.2888, 0.3714], ["Zr", "2i", 0.2412, 0.7856, 0.3365], ["N", "2i", 0.17, 0.3559, 0.8722], ["N", "2i", 0.2009, 0.8551, 0.821], ["H", "2i", 0.1917, 0.29, 0.9585], ["H", "2i", 0.2142, 0.8865, 0.948], ["H", "2i", 0.2169, 0.4961, 0.9448], ["H", "2i", 0.3008, 0.7722, 0.796], ["H", "2i", 0.2944, 0.3458, 0.8109], ["H", "2i", 0.2919, 0.9774, 0.8097], ["F", "2i", 0.01, 0.7053, 0.4751], ["F", "2i", 0.0912, 0.9949, 0.342], ["F", "2i", 0.1418, 0.4835, 0.2624], ["F", "2i", 0.2485, 0.1699, 0.1448], ["F", "2i", 0.2889, 0.7434, 0.1099], ["F", "2i", 0.3936, 0.5733, 0.5839], ["F", "2i", 0.4239, 0.2676, 0.6053], ["F", "2i", 0.453, 0.951, 0.6108]], "relaxed_in": "r²SCAN+rVV10", "starting_structure": "a calculated one from the Materials Project"}, "ground_state": {"method": "r²SCAN+rVV10", "program": "dft", "energy_above_hull_meV_per_atom": 0, "magnetic_order": "none"}, "notes_on_the_results": {"notes": ["Electrons, whose edge lies at the zone-boundary point k = (0.5, 0, 0): 3.41 mₑ at 6° from [110], 5.77 at 11° from [1−10] and 160 normal to the ab plane, with a harmonic mean of 6.34. Within the layers the mass runs from 3.41 mₑ at 6° from [110] to 5.77 at 11° from [1−10], with a harmonic mean of 4.29. Their density-of-states mass, with all bands and valleys, is 7.47 mₑ. At the edge's own wavevector, the next band lies 0.42 eV higher. Among the states within 0.1 eV of the edge, that vertical distance falls to about 0.14 eV."], "on_the_method": {"known_error": "We have no test on bands as narrow as its electrons', whose masses depend strongly on the functional, and whose real carriers often hop as small polarons, while in our tests the holes' masses of nine semiconductors were 13% off HSE06's."}}, "run_times": {"this_property": ["r²SCAN+rVV10 single point with band energies, 5 runs (36 atoms, 36 k-points): from 15 s (bands at 88 k-points) to 44 s (bands at 306 k-points) on 16 vCPUs (AMD EPYC), summing to 2.4 min.", "BoltzTraP2, band interpolation and Boltzmann transport (36 atoms, 8 bands, 619 irreducible k-points): 9 s on 4 vCPUs (Intel Xeon).", "Together these used 38 vCPU-minutes."]}}